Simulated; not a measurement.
{"material": "amorphous SiO₂/largely crystalline HfO₂ with an oxide layer of 50% Ge and 50% La", "family": "dipole layers between amorphous silica and largely crystalline hafnia", "design": {"dopant": "Ge", "codopant": "La", "share": 50}, "added_cations_1e14_per_cm2": {"Ge": 3.63, "La": 3.63}, "method": "Learned potentials made this structure. NEP89 quenched the two films, and PET-MAD relaxed them, and then, with every mass set to 25 u, melted the middle of the stack at 5000 K, held it at 3200 K for 4.5 ps, cooled it to 1400 K in 9 ps and then to 100 K, and relaxed it. r²SCAN at 500 eV (PAW, Γ point, dipole correction) then relaxed it for up to 12 steps, towards 0.12 eV/Å. Atoms tagged 0 stayed where the potentials put them, and those tagged 2 moved as one body. The undoped stacks' and crystalline oxides' values were calculated beforehand in the DFT code, with the same PAW files. A threshold shift is the vacuum step of a blank, which is the same stack with a layer of HfO₂, less this stack's.", "check_against_measurements": "This method missed its check: for six elements, differences between mean shifts were 0.32 V off, where 0.25 was allowed and predicting no change gives 0.44. That supports a large change's direction, and not its size. The other quantities are unchecked. No measured shift was compared for Ge.", "limits": "There is no silicon channel, gate metal or fixed charge, and the layer was put at the interface by hand. The potentials have no explicit long-range electrostatics. PET-MAD's energies favour large dipoles more than r²SCAN's do, so it probably exaggerates differences between layers. The slab's free faces can set its gap. The melt's height is fixed by an assumed volume for each oxide, which the added thickness mostly repeats.", "note": "This is one small glass. Its step scatters from glass to glass by 0.6 to 1.2 V, depending on the layer, so only the mean of many is a prediction. A state's shares are as the DFT code divides it among the atoms, and another division would give other shares.", "zero_of_the_shifts": "The blank only adds HfO₂ to HfO₂, which should shift nothing, yet its vacuum step lies 0.26 ± 0.05 V from that of the stack with no layer, for an unknown cause. So the zero of these shifts is unsure by about that much, and those from the blank were mostly more negative than the measured ones.", "threshold_shift_of_all_cells_V": {"mean": -0.325, "standard_error": 0.071, "cells": 128, "mean_from_the_stack_with_no_layer": -0.06}, "r2SCAN": {"vacuum_step_hafnia_less_silica_eV": -1.402, "slab_gap_eV": 4.016, "highest_filled_state_shares": {"O": 0.91, "Si": 0.0, "Hf": 0.0, "La": 0.06, "Ge": 0.02}, "lowest_empty_state_shares": {"O": 0.4, "Si": 0.0, "Hf": 0.59, "La": 0.0, "Ge": 0.01}, "threshold_shift_V": -0.275, "largest_force_left_eV_per_angstrom": 0.105, "dopants": {"Ge": {"effective_coordination_number": 4.03, "oxygen_bond_angstrom": 1.767, "share_of_its_oxygens_on_Si": 0.41, "share_of_its_oxygens_on_Hf": 0.41}, "La": {"effective_coordination_number": 5.03, "oxygen_bond_angstrom": 2.42, "share_of_its_oxygens_on_Si": 0.35, "share_of_its_oxygens_on_Hf": 0.47}}, "Si_O_Si_bridges": 42, "oxygens_on_one_Si": 12, "O_O_bonds": 0}, "structure_from_the_learned_potentials": {"cell_angstrom": [10.5, 10.5, 29.0], "elements": "O O O O Si O O Si Si Si O O Si O O O O Si Si O O O O O Si Si O Si O O O O O Si Si Si O Si Si Si Si O O O O O O Si O O O O O O O O O O Si Si Si O O Si O O Si O O O Si O O O Hf O O Hf O O O Hf O O Hf O Hf Hf O O O O Hf Hf Hf O O O Hf Hf O O O O O O O Hf Hf Hf Hf O O Hf Hf O O O O Hf O O Hf Hf O Hf O Hf O O O Hf O O O O O O Hf O O O O O O La O O O O O La O O Ge Ge O O La Ge O O O La Ge O", "tags": "0100101111100111011011101001101010000000011100100110101000010000011011102121121212222122211211122112222222111111122211111211211212121212222212111111111111111111111111", "positions_angstrom": [[6.782, 2.084, 7.346], [9.049, 8.478, 10.471], [2.41, 1.189, 8.144], [6.141, 0.869, 5.107], [9.365, 3.374, 11.961], [6.708, 7.78, 6.375], [6.684, 7.395, 10.0], [10.316, 0.688, 11.364], [10.082, 4.999, 9.624], [7.509, 8.368, 15.99], [3.731, 0.821, 10.333], [4.824, 8.987, 5.228], [7.979, 6.825, 6.793], [4.835, 2.512, 11.935], [4.555, 6.053, 9.949], [10.339, 4.494, 12.681], [10.348, 5.186, 8.028], [2.394, 0.415, 9.581], [8.24, 7.342, 9.662], [9.706, 1.882, 7.749], [1.257, 0.808, 10.671], [2.606, 1.786, 16.196], [8.811, 5.896, 10.073], [5.014, 4.557, 7.544], [4.741, 2.094, 10.356], [10.426, 5.354, 6.413], [1.465, 5.712, 5.961], [0.678, 5.772, 12.099], [2.17, 9.36, 9.169], [2.702, 5.34, 8.239], [0.877, 5.517, 10.503], [10.083, 3.88, 5.856], [2.012, 5.966, 13.01], [9.359, 0.531, 8.583], [7.016, 2.098, 5.734], [4.957, 0.007, 5.835], [5.346, 5.989, 5.285], [6.513, 0.741, 8.203], [1.21, 9.049, 7.867], [5.143, 7.518, 5.895], [9.977, 2.309, 6.202], [8.075, 8.108, 12.902], [9.964, 1.891, 12.38], [9.642, 3.579, 10.339], [9.336, 6.486, 5.918], [7.905, 10.429, 8.222], [6.775, 0.01, 13.06], [2.366, 6.455, 7.112], [0.948, 1.643, 5.868], [8.234, 9.799, 16.086], [6.05, 1.4, 9.64], [7.331, 5.355, 6.982], [10.148, 9.854, 12.303], [8.602, 1.874, 5.394], [4.15, 3.427, 9.608], [1.222, 7.476, 7.657], [6.362, 3.542, 5.333], [3.753, 7.246, 6.758], [2.174, 0.802, 6.548], [5.625, 6.704, 11.034], [5.979, 4.816, 6.263], [10.334, 9.829, 8.142], [5.356, 10.391, 7.432], [4.13, 4.898, 8.86], [1.809, 9.721, 6.519], [5.262, 8.036, 12.029], [9.423, 5.8, 15.813], [3.577, 0.885, 5.727], [9.267, 0.785, 10.158], [6.143, 5.602, 12.041], [9.416, 8.408, 12.047], [8.545, 7.534, 8.113], [7.741, 5.6, 22.067], [8.584, 7.19, 15.747], [2.489, 6.719, 22.364], [4.019, 4.796, 19.222], [1.13, 7.262, 17.942], [9.491, 1.468, 22.365], [5.986, 1.636, 20.304], [7.739, 8.126, 21.875], [9.54, 1.581, 20.298], [4.239, 4.136, 23.464], [4.231, 2.879, 21.88], [5.989, 8.092, 23.826], [2.489, 1.471, 22.365], [9.203, 9.247, 18.954], [5.991, 6.718, 22.358], [4.238, 9.385, 23.461], [2.492, 5.285, 23.893], [8.169, 1.587, 17.949], [7.811, 6.331, 18.706], [0.736, 8.126, 21.877], [7.609, 8.215, 19.674], [2.508, 0.779, 18.032], [4.484, 2.92, 19.782], [5.992, 5.284, 23.887], [0.737, 2.877, 21.882], [2.7, 9.675, 19.516], [4.413, 3.212, 16.304], [5.99, 1.468, 22.363], [9.49, 2.841, 23.835], [2.487, 8.093, 23.833], [5.989, 0.032, 23.89], [2.49, 0.034, 23.891], [4.239, 0.354, 22.071], [7.739, 2.876, 21.879], [0.922, 4.805, 19.272], [4.518, 8.189, 16.338], [7.746, 2.449, 19.651], [0.537, 2.893, 19.777], [4.231, 8.393, 19.847], [2.64, 4.457, 16.8], [10.367, 7.152, 12.314], [0.739, 9.381, 23.462], [7.74, 9.381, 23.46], [9.49, 0.031, 23.892], [6.348, 3.882, 19.172], [2.5, 7.086, 20.182], [4.167, 7.195, 18.079], [9.613, 0.375, 17.373], [5.454, 4.975, 16.612], [7.74, 0.351, 22.073], [2.404, 5.759, 18.328], [5.843, 5.672, 18.458], [9.489, 8.089, 23.83], [0.836, 8.498, 19.365], [3.316, 7.051, 15.283], [7.741, 4.134, 23.46], [5.833, 6.866, 20.226], [9.488, 5.284, 23.889], [9.778, 5.26, 17.304], [0.74, 4.133, 23.466], [2.502, 2.003, 20.01], [5.988, 2.844, 23.831], [1.947, 2.239, 13.443], [0.74, 0.35, 22.072], [0.742, 5.598, 22.073], [2.488, 2.843, 23.837], [9.491, 6.717, 22.36], [4.231, 8.128, 21.877], [0.907, 9.942, 17.773], [4.238, 5.602, 22.072], [5.994, 9.335, 19.618], [9.757, 6.937, 20.14], [3.953, 0.522, 13.836], [6.479, 4.633, 14.021], [4.298, 2.008, 18.034], [9.142, 4.001, 19.696], [10.128, 1.227, 15.588], [6.224, 8.348, 14.827], [3.558, 9.783, 16.763], [7.865, 1.395, 14.461], [6.164, 2.559, 15.407], [6.493, 8.007, 17.22], [6.461, 8.846, 13.032], [3.718, 2.152, 13.295], [0.475, 5.89, 15.21], [4.035, 3.579, 14.338], [1.034, 3.345, 15.356], [1.753, 6.925, 14.495], [1.12, 8.486, 14.387], [8.66, 4.624, 15.057], [0.669, 1.917, 18.055], [1.888, 0.046, 14.665], [9.486, 5.577, 19.004], [7.932, 3.298, 12.676]]}, "structure_after_r2SCAN": {"cell_angstrom": [10.5, 10.5, 29.0], "elements": "O O O O Si O O Si Si Si O O Si O O O O Si Si O O O O O Si Si O Si O O O O O Si Si Si O Si Si Si Si O O O O O O Si O O O O O O O O O O Si Si Si O O Si O O Si O O O Si O O O Hf O O Hf O O O Hf O O Hf O Hf Hf O O O O Hf Hf Hf O O O Hf Hf O O O O O O O Hf Hf Hf Hf O O Hf Hf O O O O Hf O O Hf Hf O Hf O Hf O O O Hf O O O O O O Hf O O O O O O La O O O O O La O O Ge Ge O O La Ge O O O La Ge O", "tags": "0100101111100111011011101001101010000000011100100110101000010000011011102121121212222122211211122112222222111111122211111211211212121212222212111111111111111111111111", "positions_angstrom": [[6.782, 2.084, 7.346], [9.237, 8.386, 10.413], [2.41, 1.189, 8.144], [6.141, 0.869, 5.107], [9.601, 3.341, 11.927], [6.708, 7.78, 6.375], [6.761, 7.432, 10.006], [10.385, 0.615, 11.342], [10.137, 4.983, 9.611], [7.895, 8.33, 15.848], [3.779, 0.825, 10.308], [4.824, 8.987, 5.228], [7.979, 6.825, 6.793], [4.999, 2.557, 11.834], [4.603, 6.07, 9.91], [10.64, 4.42, 12.6], [10.348, 5.186, 8.028], [2.45, 0.39, 9.559], [8.31, 7.298, 9.663], [9.706, 1.882, 7.749], [1.316, 0.743, 10.653], [3.046, 1.747, 16.01], [8.835, 5.83, 10.07], [5.014, 4.557, 7.544], [4.78, 2.108, 10.301], [10.426, 5.354, 6.413], [1.465, 5.712, 5.961], [0.902, 5.74, 12.005], [2.219, 9.34, 9.138], [2.702, 5.34, 8.239], [0.959, 5.547, 10.398], [10.083, 3.88, 5.856], [2.324, 5.968, 12.755], [9.359, 0.531, 8.583], [7.016, 2.098, 5.734], [4.957, 0.007, 5.835], [5.346, 5.989, 5.285], [6.513, 0.741, 8.203], [1.21, 9.049, 7.867], [5.143, 7.518, 5.895], [9.977, 2.309, 6.202], [8.214, 7.959, 12.779], [10.129, 1.835, 12.366], [9.797, 3.534, 10.302], [9.336, 6.486, 5.918], [7.905, 10.429, 8.222], [7.079, -0.041, 12.95], [2.366, 6.455, 7.112], [0.948, 1.643, 5.868], [8.59, 9.772, 15.948], [6.088, 1.408, 9.622], [7.331, 5.355, 6.982], [10.242, 9.784, 12.281], [8.602, 1.874, 5.394], [4.127, 3.42, 9.575], [1.222, 7.476, 7.657], [6.362, 3.542, 5.333], [3.753, 7.246, 6.758], [2.174, 0.802, 6.548], [5.682, 6.708, 10.997], [5.979, 4.816, 6.263], [10.334, 9.829, 8.142], [5.356, 10.391, 7.432], [4.13, 4.898, 8.86], [1.809, 9.721, 6.519], [5.362, 8.036, 12.028], [9.832, 5.79, 15.618], [3.577, 0.885, 5.727], [9.302, 0.753, 10.17], [6.226, 5.59, 11.96], [9.583, 8.308, 11.99], [8.545, 7.534, 8.113], [8.237, 5.583, 21.814], [9.011, 7.197, 15.58], [2.985, 6.702, 22.11], [4.502, 4.764, 18.996], [1.625, 7.268, 17.709], [9.987, 1.451, 22.112], [6.482, 1.621, 20.06], [8.235, 8.109, 21.622], [10.027, 1.549, 20.031], [4.735, 4.118, 23.21], [4.727, 2.862, 21.627], [6.485, 8.075, 23.573], [2.985, 1.453, 22.112], [9.644, 9.214, 18.712], [6.487, 6.701, 22.105], [4.734, 9.368, 23.208], [2.988, 5.268, 23.64], [8.621, 1.62, 17.677], [8.297, 6.261, 18.478], [1.232, 8.109, 21.624], [8.051, 8.174, 19.406], [2.962, 0.756, 17.826], [4.974, 2.893, 19.54], [6.488, 5.267, 23.634], [1.233, 2.859, 21.629], [3.159, 9.642, 19.316], [4.773, 3.192, 16.141], [6.486, 1.451, 22.11], [9.986, 2.824, 23.582], [2.983, 8.075, 23.58], [6.485, 0.015, 23.637], [2.986, 0.017, 23.638], [4.735, 0.336, 21.818], [8.235, 2.859, 21.626], [1.384, 4.802, 19.077], [4.897, 8.125, 16.14], [8.221, 2.447, 19.395], [1.015, 2.877, 19.537], [4.708, 8.385, 19.61], [3.032, 4.414, 16.659], [10.544, 7.077, 12.314], [1.235, 9.364, 23.209], [8.236, 9.363, 23.207], [9.986, 0.014, 23.639], [6.817, 3.844, 18.883], [2.976, 7.056, 19.962], [4.608, 7.154, 17.884], [10.031, 0.331, 17.204], [5.839, 5.011, 16.372], [8.236, 0.334, 21.82], [2.873, 5.754, 18.14], [6.313, 5.652, 18.208], [9.985, 8.072, 23.576], [1.309, 8.477, 19.142], [3.702, 6.985, 15.08], [8.237, 4.117, 23.207], [6.319, 6.851, 19.972], [9.984, 5.266, 23.636], [10.287, 5.232, 17.085], [1.236, 4.116, 23.213], [2.973, 1.972, 19.776], [6.484, 2.826, 23.578], [2.183, 2.251, 13.349], [1.236, 0.332, 21.819], [1.238, 5.581, 21.82], [2.984, 2.826, 23.584], [9.988, 6.7, 22.107], [4.727, 8.111, 21.624], [1.351, 9.946, 17.584], [4.735, 5.585, 21.819], [6.46, 9.328, 19.408], [10.244, 6.922, 19.898], [4.236, 0.529, 13.654], [6.776, 4.679, 13.916], [4.758, 1.946, 17.826], [9.624, 3.975, 19.476], [10.519, 1.14, 15.405], [6.57, 8.321, 14.735], [3.99, 9.722, 16.595], [8.182, 1.36, 14.365], [6.491, 2.57, 15.231], [6.927, 7.927, 17.104], [6.667, 8.821, 12.916], [3.946, 2.179, 13.202], [0.864, 5.851, 14.976], [4.311, 3.595, 14.223], [1.341, 3.293, 15.341], [2.147, 6.88, 14.277], [1.522, 8.439, 14.156], [9.004, 4.625, 14.931], [1.121, 1.938, 17.797], [2.19, 0.008, 14.477], [9.97, 5.55, 18.777], [8.165, 3.305, 12.62]]}, "run_times": ["melt and quench of 2 cells with the learned potential PET-MAD, 64 runs (166 atoms): 2,904 to 7,029 s each on 4 vCPUs (AMD EPYC, Intel Xeon).", "r²SCAN relaxation, 128 runs (166 atoms): 100 to 1,535 s each on 16 vCPUs (AMD EPYC, Intel Xeon).", "HSE06 single point, 4 runs (166 atoms): 404 to 807 s each on 16 vCPUs (AMD EPYC, Intel Xeon)."]}